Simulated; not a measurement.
{"formula": "C16H12N2", "space_group": "P2_1/c", "property": "effective masses", "method": {"name": "r²SCAN+rVV10 without spin–orbit coupling or phonons, as the bare bands' conductivity masses, averaged over each edge's carriers at 300 K", "program": "The DFT code and BoltzTraP2 26.3.1"}, "notes": ["A carrier's mass is the harmonic mean over directions.", "The distance to the next band is the least at one k-point, among the states within 0.1 eV of the edge.", "Coordinates of k are in the reciprocal axes of the conventional cell.", "The remaining notes are on the crystal's structure and ground state.", "In a crystal of molecules, the gap in r²SCAN+rVV10 was typically 35 to 45% narrower than by G₀W₀ in our tests."], "values": {"electron_mass_mₑ": 4.3, "electron_masses_by_direction_mₑ": {"at 5° from a": 2.9, "along b": 3.1, "at 5° from the normal to the ab plane": 45}, "electron_density_of_states_mass_mₑ": 7.5, "effective_density_of_conduction_states_at_300_K_per_cm3": 5.2e+20, "conduction_bottom_at": "zone-boundary point k = (0, 0.5, 0.5)", "distance_to_the_next_conduction_band_eV": 0.0, "hole_mass_mₑ": 6.4, "hole_masses_by_direction_mₑ": {"along a": 2.8, "normal to the ab plane": 11, "along b": 36}, "hole_density_of_states_mass_mₑ": 8.2, "effective_density_of_valence_states_at_300_K_per_cm3": 5.8e+20, "valence_top_at": "Γ", "distance_to_the_next_valence_band_eV": 0.0}, "structure": {"cell": {"a": 7.67, "b": 5.757, "c": 14.761, "beta": 117.59}, "sites": [["C", "4e", 0.0623, 0.0603, 0.4781], ["C", "4e", 0.1255, 0.0373, 0.2365], ["C", "4e", 0.2774, 0.0373, 0.5498], ["C", "4e", 0.3255, 0.0115, 0.3105], ["C", "4e", 0.3786, 0.2166, 0.6176], ["C", "4e", 0.3786, 0.6666, 0.0523], ["C", "4e", 0.4242, 0.1921, 0.3789], ["C", "4e", 0.4246, 0.6941, 0.8125], ["H", "4e", 0.0216, 0.2438, 0.4648], ["H", "4e", 0.0282, 0.5186, 0.9043], ["H", "4e", 0.3016, 0.1238, 0.1151], ["H", "4e", 0.3016, 0.6963, 0.4979], ["H", "4e", 0.3443, 0.1516, 0.8775], ["H", "4e", 0.347, 0.6666, 0.2597], ["N", "4e", 0.0357, 0.5564, 0.3266]], "relaxed_in": "r²SCAN+rVV10", "starting_structure": "a measured one from the Crystallography Open Database"}, "ground_state": {"method": "r²SCAN+rVV10", "program": "dft", "energy_above_hull_meV_per_atom": 208, "magnetic_order": "none"}, "notes_on_the_results": {"notes": ["Two bands meet at the conduction bottom, to within 5 meV.", "The remaining notes are on the crystal's structure and ground state.", "Its volume ends 6% smaller than in the measured structure from which it began. The calculation leaves out thermal and zero-point expansion."], "on_the_method": {"known_error": "We have no test on crystals of molecules or on bands as narrow as its electrons' and holes', whose masses depend strongly on the functional, and whose real carriers often hop as small polarons."}}, "run_times": {"this_property": ["r²SCAN+rVV10 single point with band energies, 6 runs (60 atoms, 18 k-points): from 7 s (bands at 2 k-points) to 59 s (bands at 226 k-points) on 16 vCPUs (AMD EPYC), summing to 3.5 min.", "BoltzTraP2, band interpolation and Boltzmann transport (60 atoms, 10 bands, 485 irreducible k-points): 6 s on 4 vCPUs (AMD EPYC).", "Together these used 56 vCPU-minutes."]}}